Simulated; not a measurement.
{"formula": "Na5Nb2F13", "space_group": "C2/m", "property": "band gap", "method": {"name": "HSE06, without phonons or spin–orbit coupling", "program": "dft", "known_error": "In our one test on a magnet of a 4d or 5d metal HSE06's gap was about 2 eV wider than the measured one, and in 44 magnetic insulators of 3d metals it missed by 0.7 eV on average."}, "notes": ["Whether the gap is direct is judged in the zone of the magnetic cell, which is twice as large as the crystal's primitive cell and folds its bands.", "An atomic sphere holds only a third to three quarters of a 4d or 5d ion's spin.", "The remaining notes are on the crystal's structure and ground state.", "r²SCAN can choose the wrong magnetic order, or give one to a crystal that really has none."], "structure": {"cell": {"a": 11.402, "b": 5.492, "c": 8.328, "beta": 96.83}, "sites": [["Na", "2a", 0, 0, 0], ["Na", "4i", 0.1631, 0, 0.4268], ["Na", "4i", 0.2789, 0, 0.8511], ["Nb", "4i", 0.4266, 0, 0.2582], ["F", "2d", 0, 0.5, 0.5], ["F", "8j", 0.0578, 0.257, 0.2474], ["F", "8j", 0.1339, 0.2735, 0.9267], ["F", "8j", 0.182, 0.2597, 0.6448]], "relaxed_in": "r²SCAN", "starting_structure": "a calculated one from the Open Quantum Materials Database"}, "values": {"band_gap_eV": 2.19, "gap_type": "direct", "least_direct_gap_eV": 2.19, "sizes_of_the_largest_moments_within_atomic_spheres_μB": {"Nb": 0.51}}, "ground_state": {"method": "r²SCAN", "program": "dft", "energy_above_hull_meV_per_atom": 1, "band_gap_eV": 0.63, "magnetic_order": "antiferromagnetic"}, "run_times": {"this_property": ["HSE06 single point with band energies (40 atoms, 18 k-points, bands at 6 k-points, spin-polarised): 84 s on 32 vCPUs (Intel Xeon)."]}}